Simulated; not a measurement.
{"formula": "Co4Ga3Ge", "space_group": "R3", "property": "Bader charges", "method": {"name": "r²SCAN, with Bader's analysis of the density", "program": "our DFT code", "known_error": "In our tests on over 100 crystals, our DFT code's and VASP's mean charges of an element differed by 0.01 e in the median, and by about 0.3 e at most, in perchlorates, where our DFT code's match a calculation with all the electrons."}, "notes": ["A Bader charge is not an oxidation state: in a salt it's usually smaller, and in an alloy it also counts how the atoms share the space.", "Our own script averages the atoms' charges, and gives any maximum of the density on a bond between two like atoms of a non-metal or metalloid to those atoms.", "Electrons between the atoms, as in an electride, count as an atom's unless the density has a maximum there.", "The remaining notes are on the crystal's structure and ground state.", "r²SCAN puts the magnetic metals Cr, Fe and Co too low in energy beside many of their compounds, so one that has been made can seem unstable, most of all where that element is among its competing phases.", "r²SCAN can give a metal moments that are too large, or that the real one lacks, and can choose the wrong order."], "structure": {"cell": {"a": 6.539, "c": 7.891}, "sites": [["Co", "3a", 0, 0, 0], ["Co", "9b", 0.0229, 0.263, 0.4865], ["Ga", "9b", 0.1082, 0.7076, 0.917], ["Ge", "3a", 0, 0, 0.705]], "relaxed_in": "r²SCAN", "starting_structure": "a calculated one from the Materials Project"}, "values": {"mean_charges_e": {"Co": -0.2, "Ga": 0.27, "Ge": -0.03}, "mean_basin_volumes_Å3": {"Co": 11.9, "Ga": 12.0, "Ge": 13.7}}, "ground_state": {"method": "r²SCAN", "program": "our DFT code", "energy_above_hull_meV_per_atom": 50, "magnetic_order": "ferromagnetic"}, "run_times": {"this_property": ["Our DFT code, r²SCAN single point with Bader charges (8 atoms, 1,024 k-points, spin-polarised): 64 s on 16 vCPUs (AMD EPYC)."]}}